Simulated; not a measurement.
{"formula": "C11H4F3NS", "space_group": "P-1", "property": "relaxed structure and formation energy", "method": {"name": "r²SCAN+rVV10", "program": "dft", "known_error": "On molecular and organic crystals with hydrogen in our tests, none with a Hubbard U, it put 14 formation energies 0.1 eV per atom below their measured enthalpies, and made volumes 5% too small, on average. Its competing phases and elements may have used any of our builds. Put on one zero, their energies agreed within 0.13 meV per atom in nine of ten, but about one magnetic run in fifty ended in another state."}, "notes": ["A learned potential took the relaxation's first steps, and DFT finished it. No distortion of lower symmetry was looked for, except any that an order of spins or orbitals brings, so the crystal may be unstable against one.", "The hull is built from a list of measured and predicted phases of these elements, in the same method. Most of those were relaxed by a learned potential and then loosely by DFT, which in a few left the potential's cell as it was.", "The formation energy leaves out zero-point energy, which matters with so much hydrogen.", "The cohesive energy is relative to free atoms, and not to free molecules.", "An organic compound can lie far above the hull and still keep, since its bonds change only over high barriers.", "The groups are judged by their atoms' distances, and leave out bonds to metals.", "A label such as C1 counts that element's sites, in the structure's order.", "The formation energy is relative to graphite, H₂ molecules, N₂ molecules, orthorhombic S₈ and F₂ molecules.", "Our list of phases has no other structure of this formula, so none was compared.", "In a crystal of molecules, the gap in r²SCAN+rVV10 was typically 35 to 45% narrower than by G₀W₀ in our tests."], "values": {"formation_energy_eV_per_atom": -0.27, "energy_above_hull_meV_per_atom": 290, "cohesive_energy_eV_per_atom": 5.5, "band_gap_eV": 3.49, "gap_is_direct": false, "least_direct_gap_eV": 3.59, "density_g_per_cm3": 1.79, "volume_Å3_per_atom": 11.07, "magnetic_order": "none", "covalent_groups_of_non_metals_per_formula_unit": {"C11H4F3NS": 1}, "dimensions_of_bonding": 0, "is_polar": false, "nearest_neighbours_Å": {"C–H": 1.08, "C–N": 1.31, "C–F": 1.33, "C–C": 1.38, "C–S": 1.73}, "neighbours": {"C1, C2, C3 and C7": "1 H at 1.08 Å and 2 C at 1.39 to 1.40 Å (C–C–C 118 to 121°)", "C4 and C9": "1 N at 1.31 to 1.32 Å, 1 F at 1.33 to 1.34 Å and 1 C at 1.38 to 1.39 Å", "C5 and C6": "3 C at 1.39 to 1.44 Å", "C8 and C10": "2 C at 1.39 to 1.41 Å (120 to 122° apart) and 1 S at 1.73 to 1.75 Å", "C11": "1 F at 1.34 Å and 2 C at 1.38 and 1.39 Å", "H1, H2, H3 and H4": "1 C at 1.08 Å", "N": "2 C at 1.31 and 1.32 Å (118° apart)", "S": "2 C at 1.73 and 1.75 Å (91° apart)", "F1, F2 and F3": "1 C at 1.33 to 1.34 Å"}, "lowest_mixture_of_other_formulas": [{"formula": "C", "share_of_atoms": 0.541}, {"formula": "NH4(HF)3F", "space_group": "R3c", "share_of_atoms": 0.343, "formation_energy_eV_per_atom": -1.365, "structure_is_from": "the Materials Project"}, {"formula": "S", "share_of_atoms": 0.05}, {"formula": "CF4", "space_group": "C2/c", "share_of_atoms": 0.045, "formation_energy_eV_per_atom": -2.036, "structure_is_from": "the Materials Project"}, {"formula": "N2", "space_group": "P4_2/mnm", "share_of_atoms": 0.021, "formation_energy_eV_per_atom": -0.047, "structure_is_from": "the Materials Project"}], "energy_above_that_mixture_meV_per_atom": 290}, "measured": ["Measured at 150 K: a = 7.223 Å, b = 7.958 Å, c = 9.187 Å, α = 100.98°, β = 97.14° and γ = 113.86° (Organic & biomolecular chemistry, 2011; COD 7151750). The relaxed volume is 4.2% smaller. In the measured cell, the relaxed fractional coordinates put every atom but H within 0.07 Å of its measured place, and every H within 0.21 Å. A measured place of H is often rough, above all where it was found with X-rays, which hardly see H and put it too near the atom that it is bonded to.", "Measured: volume 11.55 Å³/atom (150 K, diffraction)."], "structure": {"cell": {"a": 7.099, "b": 7.868, "c": 9.125, "alpha": 101.14, "beta": 97.84, "gamma": 114.17}, "sites": [["C", "2i", 0.1801, 0.1323, 0.2484], ["C", "2i", 0.1923, 0.2098, 0.4013], ["C", "2i", 0.2099, 0.2455, 0.1449], ["C", "2i", 0.2358, 0.4704, 0.7405], ["C", "2i", 0.2335, 0.404, 0.4517], ["C", "2i", 0.2508, 0.5168, 0.6017], ["C", "2i", 0.2501, 0.4385, 0.1921], ["C", "2i", 0.2605, 0.5151, 0.3451], ["C", "2i", 0.2811, 0.7641, 0.8669], ["C", "2i", 0.2874, 0.7077, 0.6041], ["C", "2i", 0.3034, 0.8341, 0.7396], ["H", "2i", 0.147, -0.0182, 0.2088], ["H", "2i", 0.1708, 0.122, 0.4813], ["H", "2i", 0.2012, 0.1827, 0.026], ["H", "2i", 0.2703, 0.5245, 0.1106], ["N", "2i", 0.2494, 0.5876, 0.8686], ["S", "2i", 0.3054, 0.7532, 0.4276], ["F", "2i", 0.2042, 0.2928, 0.7471], ["F", "2i", 0.2907, 0.8799, 0.9985], ["F", "2i", 0.3368, 0.0157, 0.7469]], "relaxed_in": "r²SCAN+rVV10", "before_relaxation": {"source": "a measured one from the Crystallography Open Database", "space_group": "P-1", "cell": {"a": 7.223, "b": 7.958, "c": 9.187, "alpha": 100.98, "beta": 97.14, "gamma": 113.86}, "sites": [["C", "2i", 0.1863, 0.1402, 0.2525], ["C", "2i", 0.1961, 0.215, 0.4039], ["C", "2i", 0.2149, 0.2523, 0.1505], ["C", "2i", 0.2334, 0.4712, 0.7408], ["C", "2i", 0.2346, 0.4059, 0.4536], ["C", "2i", 0.249, 0.5166, 0.603], ["C", "2i", 0.2529, 0.4411, 0.1964], ["C", "2i", 0.2617, 0.5165, 0.3483], ["C", "2i", 0.2781, 0.76, 0.865], ["C", "2i", 0.2848, 0.7044, 0.605], ["C", "2i", 0.2995, 0.8282, 0.739], ["H", "2i", 0.1596, 0.0105, 0.2179], ["H", "2i", 0.177, 0.1377, 0.473], ["H", "2i", 0.2082, 0.198, 0.0474], ["H", "2i", 0.2725, 0.5173, 0.1265], ["N", "2i", 0.2464, 0.5854, 0.8681], ["S", "2i", 0.3042, 0.7511, 0.4294], ["F", "2i", 0.2018, 0.295, 0.7475], ["F", "2i", 0.2877, 0.8743, 0.9962], ["F", "2i", 0.3327, 0.0081, 0.7449]]}}, "notes_on_the_results": {"notes": ["The strongest bonds, judged by their lengths, form separate C₁₁H₄NSF₃ groups, and the shortest contact between those is H–N at 2.35 Å. Between atoms other than H it is F–F at 2.71 Å.", "No moments survive from a start with parallel spins.", "The band gap is indirect, from the zone-boundary point k = (0.5, −0.5, 0.5) to a point near k = (0.02, 0.28, −0.56). The least direct gap lies at a point near k = (0.28, −0.36, 0.48). Here k is in the reciprocal axes of the conventional cell."]}, "run_times": {"relaxation_and_ground_state": ["The learned potential PET-MAD, first guess at the structure, which DFT may not use (40 atoms): 22 s on 4 vCPUs (Intel Xeon).", "r²SCAN+rVV10 single point (40 atoms, 3×3×3 k-mesh, spin-polarised): 13 s on 16 vCPUs (AMD EPYC).", "r²SCAN+rVV10 relaxation, 3 runs (40 atoms): from 11 s (36 k-points, 2 steps) to 26 s (100 k-points, 2 steps) on 16 vCPUs (AMD EPYC), summing to 63 s.", "r²SCAN+rVV10 single point with band energies, 3 runs (40 atoms, 36 k-points): from 11 s (bands at 30 k-points) to 19 s (bands at 93 k-points) on 16 vCPUs (AMD EPYC), summing to 48 s.", "Together these used 35 vCPU-minutes."]}}